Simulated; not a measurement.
{"material": "amorphous SiO₂/largely crystalline HfO₂ with an oxide layer of 50% Ca and 50% Zr", "family": "dipole layers between amorphous silica and largely crystalline hafnia", "design": {"dopant": "Zr", "codopant": "Ca", "share": 50}, "added_cations_1e14_per_cm2": {"Ca": 3.63, "Zr": 3.63}, "method": "Learned potentials made this structure. NEP89 quenched the two films, and PET-MAD relaxed them, and then, with every mass set to 25 u, melted the middle of the stack at 5000 K, held it at 3200 K for 4.5 ps, cooled it to 1400 K in 9 ps and then to 100 K, and relaxed it. r²SCAN at 500 eV (PAW, Γ point, dipole correction) then relaxed it for up to 12 steps, towards 0.12 eV/Å. Atoms tagged 0 stayed where the potentials put them, and those tagged 2 moved as one body. The undoped stacks' and crystalline oxides' values were calculated beforehand in the DFT code, with the same PAW files. A threshold shift is the vacuum step of a blank, which is the same stack with a layer of HfO₂, less this stack's.", "check_against_measurements": "This method missed its check: for six elements, differences between mean shifts were 0.32 V off, where 0.25 was allowed and predicting no change gives 0.44. That supports a large change's direction, and not its size. The other quantities are unchecked. No measured shift was compared for Ca. No measured shift was compared for Zr.", "limits": "There is no silicon channel, gate metal or fixed charge, and the layer was put at the interface by hand. The potentials have no explicit long-range electrostatics. PET-MAD's energies favour large dipoles more than r²SCAN's do, so it probably exaggerates differences between layers. The slab's free faces can set its gap. The melt's height is fixed by an assumed volume for each oxide, which the added thickness mostly repeats.", "note": "This is one small glass. Its step scatters from glass to glass by 0.6 to 1.2 V, depending on the layer, so only the mean of many is a prediction. A state's shares are as the DFT code divides it among the atoms, and another division would give other shares.", "zero_of_the_shifts": "The blank only adds HfO₂ to HfO₂, which should shift nothing, yet its vacuum step lies 0.26 ± 0.05 V from that of the stack with no layer, for an unknown cause. So the zero of these shifts is unsure by about that much, and those from the blank were mostly more negative than the measured ones.", "threshold_shift_of_all_cells_V": {"mean": -0.482, "standard_error": 0.075, "cells": 127, "mean_from_the_stack_with_no_layer": -0.213}, "r2SCAN": {"vacuum_step_hafnia_less_silica_eV": -0.144, "slab_gap_eV": 3.476, "highest_filled_state_shares": {"O": 0.95, "Si": 0.0, "Hf": 0.05, "Ca": 0.0, "Zr": 0.0}, "lowest_empty_state_shares": {"O": 0.35, "Si": 0.01, "Hf": 0.08, "Ca": 0.06, "Zr": 0.5}, "threshold_shift_V": -1.713, "largest_force_left_eV_per_angstrom": 0.108, "dopants": {"Ca": {"effective_coordination_number": 5.39, "oxygen_bond_angstrom": 2.385, "share_of_its_oxygens_on_Si": 0.4, "share_of_its_oxygens_on_Hf": 0.4}, "Zr": {"effective_coordination_number": 4.95, "oxygen_bond_angstrom": 2.054, "share_of_its_oxygens_on_Si": 0.24, "share_of_its_oxygens_on_Hf": 0.53}}, "Si_O_Si_bridges": 45, "oxygens_on_one_Si": 6, "O_O_bonds": 0}, "structure_from_the_learned_potentials": {"cell_angstrom": [10.5, 10.5, 29.0], "elements": "O O Si O Si O O O O O Si Si O O O O O O O Si O O Si O O O O O Si O O O O Si O Si O Si O O Si O O O Si O O O Si O Si Si Si Si Si O O O O O O O O O Si Si Si Si O Si O Si Hf O O O Hf Hf O O O O O O Hf Hf O O O O O O O O O O O O O O O Hf Hf O O Hf Hf O O Hf Hf O O O Hf O O Hf Hf Hf O Hf O O O O O Hf O O Hf Hf O Hf O O O O Hf Hf O O Hf Hf O Ca O Ca O Ca O O Zr O O O Zr Ca O O O Zr Zr O", "tags": "00010011011110000011101100110101000001010110010010111111110011111000000011221221212122212111122122222211211112222122112211212112221121111212111211111111111111111111", "positions_angstrom": [[3.497, 2.172, 6.317], [4.709, 10.22, 8.644], [0.591, 2.062, 8.679], [7.479, 2.611, 9.436], [2.102, 1.363, 6.327], [1.678, 7.81, 5.22], [0.787, 2.087, 10.278], [2.837, 3.461, 11.32], [9.574, 1.588, 8.336], [8.579, 0.512, 10.564], [6.806, 4.024, 9.824], [9.225, 5.26, 11.528], [5.466, 3.909, 10.783], [1.025, 2.388, 5.662], [9.637, 4.157, 6.41], [4.038, 8.484, 5.872], [7.383, 0.137, 8.286], [5.687, 0.768, 6.477], [4.662, 7.649, 10.994], [3.996, 4.592, 11.177], [10.137, 5.87, 10.319], [10.448, 8.305, 8.952], [4.537, 1.021, 9.616], [7.812, 4.797, 10.864], [1.365, 6.654, 7.6], [8.922, 6.267, 8.031], [8.323, 7.717, 10.268], [2.313, 7.848, 9.879], [2.509, 8.99, 5.978], [7.044, 0.35, 12.794], [2.26, 10.498, 5.452], [3.103, 1.018, 10.356], [4.19, 7.248, 8.248], [8.236, 1.189, 9.154], [9.948, 6.637, 5.685], [6.011, 10.142, 7.619], [7.526, 5.428, 5.99], [3.751, 7.109, 9.795], [5.747, 3.474, 6.392], [8.263, 0.609, 16.244], [4.978, 2.168, 6.932], [8.987, 6.567, 12.546], [9.806, 3.999, 12.392], [4.911, 2.234, 8.575], [9.001, 5.64, 6.539], [6.771, 8.061, 12.333], [5.216, 6.1, 6.352], [1.629, 1.094, 7.876], [9.102, 2.96, 13.53], [0.963, 3.523, 8.039], [5.164, 8.231, 12.431], [9.472, 7.04, 9.336], [5.517, 0.659, 12.403], [2.128, 2.016, 11.186], [8.284, 7.926, 11.885], [3.555, 5.52, 9.955], [4.197, 5.275, 12.593], [1.768, 1.628, 12.715], [6.573, 4.87, 8.445], [2.074, 9.091, 7.53], [5.65, 1.994, 16.603], [5.595, 1.111, 10.834], [7.753, 3.593, 14.09], [4.952, 1.769, 13.422], [8.509, 0.281, 12.15], [6.244, 4.941, 6.838], [4.938, 7.596, 6.88], [1.471, 7.997, 8.525], [6.199, 8.6, 7.152], [1.042, 6.544, 6.001], [1.518, 5.007, 5.717], [0.704, 3.779, 6.437], [8.143, 6.461, 18.333], [4.625, 10.048, 20.063], [6.42, 6.458, 21.965], [9.92, 3.936, 21.776], [4.604, 0.989, 18.391], [8.17, 5.343, 22.258], [8.166, 9.222, 23.711], [8.252, 10.227, 20.196], [6.42, 3.934, 21.774], [6.626, 0.979, 18.891], [2.92, 6.458, 21.967], [8.452, 5.348, 20.011], [4.669, 5.344, 22.257], [1.168, 0.096, 22.243], [8.173, 6.783, 23.778], [1.732, 1.602, 15.507], [9.919, 1.215, 21.957], [1.547, 7.023, 16.454], [8.494, 8.537, 18.333], [3.082, 4.979, 17.976], [3.284, 2.187, 17.362], [4.667, 9.223, 23.715], [4.67, 6.783, 23.78], [1.181, 10.475, 20.166], [6.417, 9.186, 21.762], [4.668, 3.969, 23.726], [9.92, 6.461, 21.956], [4.667, 1.528, 23.772], [9.92, 9.189, 21.76], [6.42, 7.933, 23.348], [4.941, 6.096, 18.302], [0.89, 8.003, 19.344], [2.92, 9.184, 21.761], [7.488, 1.858, 17.411], [9.989, 4.055, 19.519], [1.813, 7.828, 13.8], [6.375, 7.344, 19.167], [1.168, 5.344, 22.256], [9.92, 7.931, 23.342], [1.17, 3.97, 23.728], [1.169, 1.527, 23.774], [1.099, 2.731, 18.92], [2.92, 7.932, 23.348], [2.919, 1.21, 21.956], [4.606, 6.929, 16.458], [2.731, 9.114, 19.695], [9.92, 2.677, 23.355], [6.419, 2.676, 23.354], [9.288, 1.478, 12.891], [10.013, 9.504, 19.551], [8.168, 3.969, 23.73], [10.09, 2.954, 14.816], [2.918, 3.934, 21.772], [4.532, 5.114, 20.071], [1.259, 5.086, 20.076], [4.668, 0.094, 22.242], [1.165, 6.782, 23.778], [6.419, 1.211, 21.959], [8.786, 9.18, 16.308], [3.039, 3.768, 19.653], [8.169, 1.527, 23.776], [1.404, 1.265, 17.58], [3.376, 7.42, 18.911], [3.422, 3.616, 14.686], [9.048, 6.931, 16.23], [1.168, 9.222, 23.714], [1.603, 6.379, 18.295], [8.169, 0.097, 22.242], [2.779, 10.37, 18.121], [8.892, 3.155, 17.997], [6.537, 9.354, 19.497], [2.919, 2.676, 23.352], [3.877, 10.276, 15.269], [1.768, 10.03, 14.084], [10.354, 10.453, 17.795], [3.264, 6.167, 14.612], [10.328, 9.163, 15.084], [5.691, 3.896, 13.442], [7.082, 8.773, 15.41], [4.665, 9.792, 12.432], [0.365, 7.171, 14.878], [10.157, 5.486, 18.071], [0.996, 5.153, 14.499], [9.091, 9.265, 12.365], [3.982, 1.77, 15.436], [9.106, 4.593, 16.07], [4.235, 2.246, 19.813], [4.748, 7.713, 13.88], [5.508, 9.563, 17.673], [5.19, 8.715, 15.797], [1.514, 3.25, 14.15], [6.769, 5.339, 17.52]]}, "structure_after_r2SCAN": {"cell_angstrom": [10.5, 10.5, 29.0], "elements": "O O Si O Si O O O O O Si Si O O O O O O O Si O O Si O O O O O Si O O O O Si O Si O Si O O Si O O O Si O O O Si O Si Si Si Si Si O O O O O O O O O Si Si Si Si O Si O Si Hf O O O Hf Hf O O O O O O Hf Hf O O O O O O O O O O O O O O O Hf Hf O O Hf Hf O O Hf Hf O O O Hf O O Hf Hf Hf O Hf O O O O O Hf O O Hf Hf O Hf O O O O Hf Hf O O Hf Hf O Ca O Ca O Ca O O Zr O O O Zr Ca O O O Zr Zr O", "tags": "00010011011110000011101100110101000001010110010010111111110011111000000011221221212122212111122122222211211112222122112211212112221121111212111211111111111111111111", "positions_angstrom": [[3.497, 2.172, 6.317], [4.709, 10.22, 8.644], [0.591, 2.062, 8.679], [7.498, 2.605, 9.417], [2.102, 1.363, 6.327], [1.678, 7.81, 5.22], [0.847, 2.098, 10.272], [2.874, 3.474, 11.429], [9.574, 1.588, 8.336], [8.618, 0.435, 10.508], [6.818, 4.005, 9.803], [9.269, 5.205, 11.473], [5.475, 3.826, 10.72], [1.025, 2.388, 5.662], [9.637, 4.157, 6.41], [4.038, 8.484, 5.872], [7.383, 0.137, 8.286], [5.687, 0.768, 6.477], [4.691, 7.645, 10.948], [4.067, 4.568, 11.199], [10.168, 5.838, 10.266], [10.448, 8.305, 8.952], [4.589, 1.017, 9.613], [7.82, 4.749, 10.862], [1.365, 6.654, 7.6], [8.922, 6.267, 8.031], [8.333, 7.669, 10.24], [2.314, 7.824, 9.875], [2.509, 8.99, 5.978], [7.158, 0.25, 12.745], [2.26, 10.498, 5.452], [3.171, 1.055, 10.354], [4.19, 7.248, 8.248], [8.236, 1.189, 9.154], [9.948, 6.637, 5.685], [6.011, 10.142, 7.619], [7.526, 5.428, 5.99], [3.749, 7.083, 9.792], [5.747, 3.474, 6.392], [8.775, 0.469, 16.038], [4.978, 2.168, 6.932], [8.996, 6.486, 12.493], [9.916, 3.95, 12.266], [4.911, 2.234, 8.575], [9.001, 5.64, 6.539], [6.824, 8.073, 12.228], [5.216, 6.1, 6.352], [1.629, 1.094, 7.876], [9.375, 2.851, 13.421], [0.963, 3.523, 8.039], [5.228, 8.217, 12.366], [9.493, 7.025, 9.324], [5.647, 0.602, 12.342], [2.182, 2.019, 11.193], [8.343, 7.867, 11.858], [3.571, 5.497, 9.99], [4.436, 5.248, 12.576], [1.908, 1.527, 12.701], [6.573, 4.87, 8.445], [2.074, 9.091, 7.53], [6.174, 1.916, 16.501], [5.709, 1.042, 10.772], [8.048, 3.46, 14.072], [5.143, 1.767, 13.317], [8.623, 0.184, 12.091], [6.244, 4.941, 6.838], [4.938, 7.596, 6.88], [1.471, 7.997, 8.525], [6.199, 8.6, 7.152], [1.042, 6.544, 6.001], [1.518, 5.007, 5.717], [0.704, 3.779, 6.437], [8.778, 6.27, 18.136], [5.305, 9.833, 19.84], [7.107, 6.24, 21.713], [10.607, 3.717, 21.523], [5.276, 0.817, 18.271], [8.857, 5.125, 22.005], [8.853, 9.004, 23.459], [8.935, 10.052, 19.957], [7.107, 3.716, 21.521], [7.316, 0.794, 18.654], [3.607, 6.24, 21.715], [9.114, 5.171, 19.797], [5.356, 5.126, 22.005], [1.855, -0.122, 21.991], [8.86, 6.565, 23.525], [2.242, 1.487, 15.55], [10.606, 0.997, 21.705], [2.16, 6.918, 16.265], [9.112, 8.346, 18.155], [3.728, 4.794, 17.7], [3.84, 2.086, 17.433], [5.354, 9.005, 23.463], [5.357, 6.564, 23.528], [1.848, 10.313, 19.842], [7.104, 8.968, 21.51], [5.355, 3.751, 23.474], [10.607, 6.243, 21.703], [5.354, 1.309, 23.52], [10.607, 8.971, 21.508], [7.107, 7.715, 23.096], [5.602, 5.874, 18.077], [1.574, 7.796, 19.146], [3.607, 8.966, 21.509], [8.074, 1.769, 17.191], [10.651, 3.874, 19.306], [2.182, 7.628, 13.538], [7.017, 7.135, 18.932], [1.855, 5.125, 22.004], [10.607, 7.713, 23.09], [1.857, 3.752, 23.476], [1.856, 1.309, 23.522], [1.71, 2.5, 18.904], [3.607, 7.714, 23.096], [3.606, 0.992, 21.704], [5.286, 6.753, 16.259], [3.421, 8.878, 19.459], [10.606, 2.459, 23.103], [7.106, 2.458, 23.101], [9.441, 1.387, 12.748], [10.669, 9.271, 19.331], [8.855, 3.751, 23.478], [10.433, 2.764, 14.637], [3.605, 3.716, 21.52], [5.197, 4.868, 19.797], [1.949, 4.902, 19.818], [5.355, -0.124, 21.989], [1.852, 6.564, 23.525], [7.106, 0.992, 21.707], [9.296, 9.05, 16.125], [3.72, 3.504, 19.366], [8.856, 1.309, 23.524], [1.999, 0.995, 17.634], [4.053, 7.204, 18.679], [3.834, 3.545, 14.685], [9.578, 6.796, 16.075], [1.855, 9.004, 23.462], [2.255, 6.169, 18.096], [8.856, -0.121, 21.99], [3.492, 10.138, 17.893], [9.569, 2.945, 17.812], [7.234, 9.147, 19.284], [3.606, 2.458, 23.099], [4.463, 10.235, 15.196], [2.339, 9.817, 13.96], [10.931, 10.224, 17.563], [3.693, 6.024, 14.655], [10.833, 9.017, 14.919], [5.997, 3.861, 13.338], [7.628, 8.612, 15.142], [4.703, 9.784, 12.372], [0.852, 7.02, 14.771], [10.806, 5.304, 17.839], [1.319, 4.958, 14.49], [9.204, 9.176, 12.303], [4.451, 1.719, 15.432], [9.579, 4.473, 15.887], [4.99, 2.046, 19.718], [4.926, 7.719, 13.84], [6.193, 9.384, 17.484], [5.76, 8.601, 15.655], [1.912, 3.07, 14.187], [7.453, 5.087, 17.305]]}, "run_times": ["melt and quench of 2 cells with the learned potential PET-MAD, 64 runs (164 atoms): 1,963 to 5,732 s each on 4 vCPUs (AMD EPYC, Intel Xeon).", "r²SCAN relaxation, 127 runs (164 atoms): 104 to 916 s each on 16 vCPUs (AMD EPYC, Intel Xeon).", "HSE06 single point, 4 runs (164 atoms): 477 to 692 s each on 16 vCPUs (AMD EPYC, Intel Xeon)."]}